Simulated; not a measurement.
{"formula": "C10H11CoNO8", "space_group": "P2_1", "property": "refractive index and optical absorption", "method": {"name": "r²SCAN+rVV10 by independent particles, moved to HSE06's gap, without excitons, local fields, phonons or spin–orbit coupling", "program": "dft", "known_error": "We have no test on magnets, and in our tests on 54 other crystals with direct gaps over 1.2 eV, it missed the refractive index measured below the gap by 3% on average."}, "notes": ["The onsets share the error of HSE06's gap. In our tests on 44 magnetic insulators of 3d metals, HSE06 missed the measured gap, mostly an edge of absorption, by 0.7 eV on average, and was usually too wide.", "Coordinates of k are in the reciprocal axes of the conventional cell.", "The remaining notes are on the crystal's structure and ground state.", "Without a U, the gap in r²SCAN+rVV10 of a compound with moments on an open d shell can be several times too narrow.", "r²SCAN+rVV10 can choose the wrong magnetic order, or give one to a crystal that really has none."], "caution": "Some of these results are doubtful; see the notes after them.", "structure": {"cell": {"a": 4.899, "b": 10.071, "c": 10.886, "beta": 94.09}, "sites": [["N", "2a", 0.2029, -0.0002, 0.2796], ["H", "2a", 0.0038, -0.015, 0.2475], ["H", "2a", 0.0181, 0.0967, 0.0627], ["H", "2a", 0.0552, 0.9553, 0.4499], ["H", "2a", 0.0896, 0.2478, 0.6315], ["H", "2a", 0.0389, 0.6213, 0.3134], ["H", "2a", 0.1784, 0.3662, 0.3872], ["H", "2a", 0.2372, 0.1061, 0.4498], ["H", "2a", 0.3377, 0.0745, 0.805], ["H", "2a", 0.354, 0.6463, 0.6427], ["H", "2a", 0.389, 0.9069, 0.9541], ["H", "2a", 0.4799, 0.5608, 0.3049], ["Co", "2a", 0.3622, 0.8037, 0.2347], ["C", "2a", 0.1149, 0.8603, 0.738], ["C", "2a", 0.1668, 0.304, 0.9238], ["C", "2a", 0.2006, 0.1461, 0.1024], ["C", "2a", 0.2325, 0.0044, 0.4147], ["C", "2a", 0.3068, 0.2537, 0.041], ["C", "2a", 0.3213, 0.1061, 0.2165], ["C", "2a", 0.346, 0.7815, 0.794], ["C", "2a", 0.4486, 0.6727, 0.7324], ["C", "2a", 0.4671, 0.822, 0.9071], ["C", "2a", 0.5161, 0.4293, 0.5339], ["O", "2a", 0.0113, 0.3083, 0.3608], ["O", "2a", 0.0478, 0.9683, 0.7805], ["O", "2a", 0.0827, 0.7756, 0.0957], ["O", "2a", 0.0842, 0.7056, 0.3541], ["O", "2a", 0.3007, 0.3742, 0.852], ["O", "2a", 0.4262, 0.4521, 0.4249], ["O", "2a", 0.4103, 0.3461, 0.6029], ["O", "2a", 0.5069, 0.6149, 0.2318]], "relaxed_in": "r²SCAN+rVV10", "starting_structure": "a measured one from the Crystallography Open Database"}, "values": {"refractive_index_at_long_wavelengths": 1.73, "electronic_permittivity": 3.0, "refractive_index_at_589_nm": 1.77, "refractive_index_at_589_nm_by_polarisation": {"at 42° from a": 1.69, "along b": 1.74, "at 46° from c": 1.86}, "birefringence_at_long_wavelengths": 0.15, "birefringence_at_589_nm": 0.17, "abbe_number": 28, "onset_of_direct_absorption_at_1_per_μm_eV": 3.47, "onset_above_band_gap_eV": 0.0, "onset_of_direct_absorption_at_10_per_μm_eV": 5.08, "direct_absorption_at_589_nm_per_μm": 0, "efficiency_of_an_ideal_solar_cell_0.5_μm_thick_by_direct_absorption_percent": 0.9}, "ground_state": {"method": "r²SCAN+rVV10", "program": "dft", "energy_above_hull_meV_per_atom": 137, "magnetic_order": "antiferromagnetic", "kind_of_order_is_decided_in_this_method": false}, "notes_on_the_results": {"notes": ["Every transition is moved up by 1.85 eV, which makes the least direct gap 3.47 eV, as in HSE06. That is also its band gap.", "The transition across r²SCAN+rVV10's least direct gap, at the zone-boundary point k = (0.5, 0, 0), is weak: its Kane energy 2|p|²/m is 0.03 eV, as a mean over polarisations. The first transition at that point whose mean Kane energy is 1 eV or more lies 2.28 eV higher.", "Some polarisation reaches 1 per μm at 3.47 eV, and at 4.44 eV all of them do, a spread of 0.97 eV. The first polarisation lies at 14° from a and the last along b, 90° apart. In between, the strongest absorption falls back to 0.66 per μm, at 3.71 eV.", "Up to 10 eV, the mean ε₂, smoothed by 0.1 eV, has peaks of 2.2 at 6.0 eV, 2.7 at 6.9 eV and 1.9 at 7.9 eV.", "The shift exceeds the gap that it corrects, so the strength of the absorption near the edge is uncertain. Where that absorption is strong, the index is uncertain too, even at long wavelengths. In a magnet one shift for all transitions is crude, and those within an ion's own shell, which colour many such crystals, are missing. Local fields would lower the index and the absorption most for light polarised perpendicular to its layers. In our tests on four layered semiconductors, that index less the one within the layers was 0.2 to 0.6 too high, so a large birefringence may be half the real one, and a small one many times too small or of the wrong sign.", "The remaining notes are on the crystal's structure and ground state.", "The magnetic order is undecided, since the lowest states are too close to rank with confidence."]}, "run_times": {"this_property": ["HSE06 single point with band energies (62 atoms, 12 k-points, bands at 5 k-points, spin-polarised): 2.4 min on 16 vCPUs (AMD EPYC).", "r²SCAN+rVV10 single point with independent-particle optics (62 atoms, 72 k-points, 36-point k-mesh for the optics, 269 bands, k·p interpolation between the k-points, spin-polarised): 4.1 min on 16 vCPUs (AMD EPYC).", "r²SCAN+rVV10 single point with independent-particle optics (62 atoms, 72 k-points, 1 k-point for the optics, 88 empty bands, spin-polarised): 4.0 min on 16 vCPUs (AMD EPYC).", "Together these used 2.8 vCPU-hours."]}}